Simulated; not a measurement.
{"formula": "Ag14ZnSi", "space_group": "Amm2", "property": "orbital make-up of the electronic states", "method": {"name": "r²SCAN, with Löwdin's projections of the states", "program": "our DFT code", "known_error": "In our tests on 61 crystals, our DFT code and VASP agreed within 0.05 eV on a centre and 1 point on a share nine times in ten, but another choice of orbitals often changes a share by 10 to 60% of itself, and typically moves a centre by 0.1 eV, or by 0.3 for an early metal's d and 0.7 for a metal's p."}, "notes": ["Our DFT code projects the states on free atoms' orbitals, made orthogonal by Löwdin's method, and our own script averages over energy, so counts and shares are approximate.", "A shell's centre is the mean energy of the middle 80% of its filled states, over all its element's atoms, and its marks are the means around their 10% and 90% points. Its count includes its share of the bonds, so a formally empty shell has one too.", "In our tests against measurement (in arXiv:1505.05245 and arXiv:2007.11150), r²SCAN put the d states of Zn and Cd 1.6 to 3.2 eV too high.", "Energies are from the Fermi level, and states are counted down to −12 eV, or −17 for Zn 3d and Si 3p. A shell may have gaps between its marks, so its centre is a mean and needn't be a level. Weight in a distant band can pull a mark far out, and the centre too.", "Densities of states are of both spins, and are converged to about 5%, except beside narrow peaks and in dips. Those at the Fermi level are averaged over about 0.1 eV, so beside a steep edge they take in its tail."], "caution": "Some of these results are doubtful; see the notes after them.", "structure": {"cell": {"a": 9.372, "b": 5.799, "c": 9.975}, "sites": [["Ag", "2a", 0, 0, 0.0003], ["Ag", "2a", 0, 0, 0.5], ["Ag", "4c", 0.2502, 0, 0.1697], ["Ag", "4c", 0.2493, 0, 0.6702], ["Ag", "4d", 0, 0.2503, 0.7523], ["Ag", "4e", 0.5, 0.25, 0.0923], ["Ag", "8f", 0.2587, 0.2497, 0.9177], ["Zn", "2b", 0.5, 0, 0.8371], ["Si", "2b", 0.5, 0, 0.3393]], "relaxed_in": "r²SCAN", "starting_structure": "a guess, made by putting other elements into a known structure and scaling its cell"}, "values": {"filled_shells": {"Ag 4d": {"electrons_per_atom": 9.9, "centre_eV": -4.85, "lower_mark_eV": -6.3, "upper_mark_eV": -3.5}, "Zn 3d": {"electrons_per_atom": 10.0, "centre_eV": -7.71, "lower_mark_eV": -7.8, "upper_mark_eV": -7.1}, "Si 3p": {"electrons_per_atom": 3.3, "centre_eV": -3.49, "lower_mark_eV": -6.8, "upper_mark_eV": -0.6}}, "states_at_the_fermi_level_per_eV_per_atom": 0.3, "mean_states_per_eV_per_atom_in_ranges_from_the_fermi_level": {"−1.5 to 0 eV": 0.27, "−0.3 to 0 eV": 0.31, "0 to 0.3 eV": 0.25, "0 to 1.5 eV": 0.26}, "shares_at_the_fermi_level_percent": {"Ag 4d": 13, "Si 3p": 13, "the rest": 74}, "states_at_the_fermi_level_per_eV_per_atom_of_its_element": {"Ag 4d": 0.046, "Zn 3d": 0.007, "Si 3p": 0.61}}, "ground_state": {"method": "r²SCAN", "program": "our DFT code", "energy_above_hull_meV_per_atom": 62, "magnetic_order": "none"}, "notes_on_the_results": {"notes": ["Within 1.5 eV of the Fermi level the density of states, per eV and atom and averaged over about 0.1 eV, is highest (0.32) at −0.10 eV. Within 1.5 eV of the Fermi level it is lowest (0.22) at −1.00 eV.", "The rest of the states lies in shells that aren't named, such as most elements' outer s, or in no orbital, as between the atoms. At the Fermi level it is so large that the named shells are a poor description. Most metals' empty p shells aren't projected on, so their neighbours' counts and shares take in part of that weight."]}, "run_times": {"this_property": ["Our DFT code, r²SCAN single point with density of states (16 atoms, 196 k-points, 1,183-point k-mesh for the density of states): 2.2 min on 16 vCPUs (Intel Xeon)."]}}